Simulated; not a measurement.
{"formula": "Na2CaNpSe4", "space_group": "P2/m", "property": "band gap", "method": {"name": "HSE06, without phonons or spin–orbit coupling", "program": "dft", "known_error": "We have no test on such magnets, and in our tests on four magnetic dioxides of actinides HSE06 missed the measured gap by 0.3 eV on average."}, "notes": ["Whether the gap is direct is judged in the zone of the magnetic cell, which is twice as large as the crystal's primitive cell and folds its bands.", "Spin–orbit coupling, which is left out, splits a partly filled f shell, and may change this gap markedly.", "The remaining notes are on the crystal's structure and ground state.", "A partly filled 5f shell has several states in r²SCAN, and a calculation can end in one that is up to 0.1 eV per atom above the lowest, with another gap and another ranking of the magnetic orders.", "The ground state's moments on neptunium are the spins alone, without the orbital moments that spin–orbit coupling brings. The real moments on neptunium, and their order, may be quite different, or they may vanish.", "r²SCAN puts the filled 5f levels of neptunium too high and the empty ones too low, so the real gap may be much wider than r²SCAN's.", "r²SCAN+rVV10 can choose the wrong magnetic order, or give one to a crystal that really has none."], "caution": "Some of these results are doubtful; see the notes after them.", "values": {"band_gap_eV": 1.96, "gap_type": "indirect", "least_direct_gap_eV": 2.28, "band_gap_with_spin_orbit_eV": null}, "structure": {"cell": {"a": 7.198, "b": 4.186, "c": 7.221, "beta": 109.05}, "sites": [["Na", "1a", 0, 0, 0], ["Na", "1e", 0.5, 0.5, 0], ["Ca", "1f", 0, 0.5, 0.5], ["Np", "1g", 0.5, 0, 0.5], ["Se", "2m", 0.2576, 0, 0.7327], ["Se", "2n", 0.264, 0.5, 0.2661]], "relaxed_in": "r²SCAN+rVV10", "starting_structure": "a calculated one from the Alexandria database"}, "ground_state": {"method": "r²SCAN+rVV10", "program": "dft", "energy_above_hull_meV_per_atom": null, "band_gap_eV": 1.01, "band_gap_with_spin_orbit_eV": 0.91, "magnetic_order": "antiferromagnetic", "kind_of_order_is_decided_in_this_method": false}, "notes_on_the_results": {"notes": ["HSE06's state is the lower of two that were found with the d or f orbitals filled differently, by 7 meV per atom.", "HSE06 with spin–orbit coupling isn't set up here for magnets. The change that the coupling makes in r²SCAN+rVV10 would leave a gap of 1.86 eV, but what it does to this partly filled shell there needn't hold in HSE06.", "The remaining notes are on the crystal's structure and ground state.", "The magnetic order is undecided, since the states that were compared may fill their orbitals differently.", "Two rougher runs on one structure, from the same starting spins, ended 23 meV per atom apart, probably in different states of the electrons, so the differences between the crystal's magnetic orders are in doubt."]}, "run_times": {"this_property": ["HSE06 single point with band energies, 2 runs (16 atoms, 18 k-points, bands at 8 k-points, spin-polarised): 15 to 21 min each on 16 vCPUs (Intel Xeon).", "PBEsol+U single point, 2 runs (16 atoms, 6 k-points, spin-polarised): 13 to 48 s each on 4 vCPUs (Intel Xeon).", "PBEsol+U search for the lowest filling of the orbitals (16 atoms, 6 k-points, spin-polarised, light settings): 5.5 min on 4 vCPUs (Intel Xeon).", "Together these used 9.9 vCPU-hours."]}}